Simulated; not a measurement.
{"property": "energy of a planar fault", "host": "Os", "host_structure": "hcp", "fault": "I2 stacking fault on (0 0 0 1)", "condition": "−2% of biaxial strain", "series": ["The I2 stacking fault on (0 0 0 1) in hcp Os, by biaxial strain"], "definition": "The energy is the excess over the perfect crystal, for each unit of the fault's area. The strain lies in the fault's plane, and the crystal is free along the normal.", "method": "r²SCAN, with plane waves and PAW, in a periodic cell of 12 atoms with no vacuum, and one fault in its 26 Å. The stacking defines the structure, so none was searched for. The atoms and the cell relaxed along the normal, keeping the threefold symmetry. The plane waves faded out smoothly about a cutoff of 540 eV, with Gaussian smearing of 0.2 eV, and energies are taken to zero width. It was relaxed on 23×23×3 (generalised) k-points, and its energy is on 41×41×5 (generalised). The DFT code's search for lower electronic states ran on each final structure, and included magnetic ones. PBEsol, RPBE and LDA repeated it as single points on r²SCAN's structures, at 330, 330 and 330 eV. The structures were scaled by 0.997 for PBEsol, 1.010 for RPBE and 0.992 for LDA, which brings the pure host to that functional's own volume. There is no spin–orbit coupling, and no vibration or temperature. Neighbours are listed out to 3.26 Å, or to 1.22 times the nearest one's distance if that is more.", "known_errors": "Against measured intrinsic faults in eight fcc metals, three of them from compilations, the median error was 7% (11 mJ/m²) in r²SCAN, 9% in PBEsol and 21% in RPBE. Other stackings weren't checked, nor any hcp metal but Co. Cells half as long again moved 14 faults' energies by 1.2 mJ/m² (0.5%) on average, and at most by 9 (2.5%). A metal's expansion is an estimate, corrected by the finer mesh's stress and a guessed stiffness, and can differ by 0.05 Å from its relaxed structure's. The effect of strain or of carriers hasn't been checked against measurements.", "fault_energy_mJ_per_m2": {"r2SCAN": 703, "PBEsol": 674, "RPBE": 625, "LDA": 685}, "agreement": "The methods agree on the sign. They span 78, or 12% of their mean size.", "at_the_fault_r2SCAN": {"energy_for_each_cell_of_the_plane_meV": 273.8, "area_of_that_cell_ang2": 6.24, "on_the_coarser_mesh_mJ_per_m2": 708, "expansion_along_the_normal_ang": 0.07, "layers_by_cubic_or_hexagonal_stacking": "hhhhhcchhhhh", "nearest_inequivalent_atoms": [{"element": "Os", "height_ang": -5.48, "stacking": "hexagonal", "neighbours_ang": "3 Os at 2.661, 9 Os at 2.683", "bader_charge_e": 0.0}, {"element": "Os", "height_ang": -3.32, "stacking": "hexagonal", "neighbours_ang": "3 Os at 2.661, 3 Os at 2.677, 6 Os at 2.683", "bader_charge_e": 0.01}, {"element": "Os", "height_ang": -1.14, "stacking": "cubic", "neighbours_ang": "3 Os at 2.677, 6 Os at 2.683, 3 Os at 2.748", "bader_charge_e": -0.01}]}, "perfect_crystal_r2SCAN": {"space_group": "P6_3/mmc (194)", "unstrained_cell_to_which_the_indices_refer": {"a_ang": 2.738, "b_ang": 2.738, "c_ang": 4.318, "alpha": 90.0, "beta": 90.0, "gamma": 120.0}, "bulk_modulus_at_fixed_shape_and_sites_GPa": 427, "stress_xx_yy_zz_GPa_tension_positive": [-20.3, -20.3, 0.0], "atoms": [{"element": "Os", "neighbours_ang": "6 Os at 2.676, 6 Os at 2.683", "bader_charge_e": 0.0}]}, "structure_r2SCAN": {"space_group": "R-3m (166)", "cell_ang": [[2.683, 0.0, 0.0], [1.342, 2.324, 0.0], [-1.342, -0.775, 26.253]], "atoms_ang": ["Os 0.000 0.000 -0.036", "Os 1.342 0.775 2.141", "Os 0.000 0.000 4.325", "Os 1.342 0.775 6.516", "Os 0.000 0.000 8.680", "Os 1.342 0.775 10.863", "Os 2.683 1.549 13.133", "Os 0.000 0.000 15.317", "Os 2.683 1.549 17.480", "Os 0.000 0.000 19.672", "Os 2.683 1.549 21.855", "Os 0.000 0.000 24.033"]}, "run_times": ["r²SCAN relaxation of the perfect crystal, in the DFT code (2 atoms): 24 s on 8 vCPUs (AMD EPYC).", "r²SCAN relaxation of a fault, with single points of it and of the perfect crystal, in the DFT code (12 atoms): 675 s on 16 vCPUs (AMD EPYC 9755).", "PBEsol search for the perfect crystal's volume, in the DFT code (2 atoms): 12 s on 8 vCPUs (AMD EPYC).", "PBEsol single points on r²SCAN's structures, in the DFT code (12 atoms): 148 s on 16 vCPUs (Intel Xeon 6975P-C).", "RPBE search for the perfect crystal's volume, in the DFT code (2 atoms): 15 s on 8 vCPUs (AMD EPYC).", "RPBE single points on r²SCAN's structures, in the DFT code (12 atoms): 137 s on 16 vCPUs (AMD EPYC 9755).", "LDA search for the perfect crystal's volume, in the DFT code (2 atoms): 12 s on 8 vCPUs (AMD EPYC).", "LDA single points on r²SCAN's structures, in the DFT code (12 atoms): 145 s on 16 vCPUs (Intel Xeon 6975P-C)."]}